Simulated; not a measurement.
{"fragment": "BH3", "formula": "BH3", "covered_by": "N(CH3)2*, 3 in the cell, or 2.7 a nm²", "face": "Mo(110)", "about": "Part of a network of reactions for the thermal atomic layer deposition of Mo on itself. The slab was cut from the crystal at rev-vdW-DF2's lattice (a = 3.149 Å), and is 6.7 Å thick, with its lowest 50% of atoms held. In rev-vdW-DF2's tests of this slab with Cl, CO and an adatom, a finer k-mesh than the energies' moved an energy of adsorption by up to 0.03 eV (1.5%), a wider cell (where the site was the same) by 0.02 eV (0.8%), and more held layers by 0.02 eV (0.9%), where the percentages are of those energies' mean size. ", "method": "Plane-wave PAW DFT in our DFT code. rev-vdW-DF2 made the structures and vibrations, from starts that learned potentials proposed, and r²SCAN+rVV10, optB88-vdW and RPBE are single points on those structures. optB88-vdW is close kin to rev-vdW-DF2, so their agreement shows little. RPBE has no dispersion, so it binds large fragments too weakly, to the slab and to each other. A star marks what is adsorbed. Energies are electronic, with no zero-point energy unless they say so. PET-MAD ran with D3 dispersion. The slab is Mo64, with its lowest 32 atoms held, in a cell of 1.12 nm² by 22.5 Å, with a dipole correction. Its k-mesh is 2×2 shifted for structures and 3×3 for energies, which are extrapolated from a Gaussian smearing of 0.2 eV. Each energy had a search for lower electronic states. rev-vdW-DF2's also tested for a magnet, and the other methods have spin only where it found one. In a bond or a structure the slab's atoms are marked (s) and the layer's (l), and z is from the slab's highest atom under the layer alone. Atoms count as bonded within 1.22 times the sum of their covalent radii plus 0.1 Å, and hollows of different stacking aren't told apart. Wavenumbers are with the slab held still, so by the reduced mass the stretch of a bond to one of its atoms is too low, by up to about half where that atom is much the lighter. The layer is held still too, so the stretch of a heavy atom's bond to one of its light atoms can be several times too low. The layer's copies are spectators, and whatever the equation names is added to them. Every structure has that same count, which stay whole on the slab but are arranged anew, and its energy is taken against the layer alone, as its own search arranged it, which needn't be the lowest way. What is added can squeeze the spectators into the rest of a small cell, which can cost more than on a wide face at this coverage. Only a metal atom that is added, bare or in a complex, may bond to spectators, and not if one of its ligands is their like. Any other bond to one counts as another species, and so as another step. Whether such a layer would form, or last at a process's temperature, isn't tested here.", "the_layer_alone_in_rev-vdW-DF2": {"copies_by_their_bonds": {"N to 2 Mo": 3}}, "known_errors": ["Against 9 binding energies of H, O and small molecules on Ru, Rh and Ir, derived from measurements, the mean absolute error was 0.33 eV (29% of the mean size) in rev-vdW-DF2, 0.49 (43%) in r²SCAN+rVV10, 0.33 (29%) in optB88-vdW and 0.29 (25%) in RPBE. In rev-vdW-DF2, all of them were too strong. RPBE's error is mostly that of NH₃ and two alkanes, which it binds too weakly or not at all. In rev-vdW-DF2, 7 differences between them of over 0.2 eV (0.61 on average) were 25% off, and 100% had the right sign. So rev-vdW-DF2 missed our pass mark (0.2 eV and 25%, with differences under 50% off and 85% right in sign). Trends between faces are barely tested. No measured case had a halogen, a precursor or a large ligand, or was on Mo or a compound.", "That check is of clean faces. Among spectators only two values were checked, water's binding among O on Ru and CO's barrier to burning among O on Rh (with 0.44 of a layer, against the measured 0.5), and the mean absolute error was 0.18 eV (20% of the mean size) in rev-vdW-DF2, 0.33 (37%) in r²SCAN+rVV10, 0.18 (21%) in optB88-vdW and 0.27 (30%) in RPBE. These are too few for a pass.", "A lower arrangement may exist. A fragment that is no step's reactant has seldom had such a start.", "Of 161 random states and tops on covered faces, a search twice as long from another seed found one lower by over 0.1 eV for 29 (18%), by 1.12 eV at most, and only a higher one for 25. It found one for 1 of the 2 that had none.", "In 14 random cases with no spin in the narrower cells, VASP's r²SCAN+rVV10 gave the saddles' heights over their two ends within 0.008 eV of this program's on average (1.0% of their mean size), and 0.04 eV at worst."], "search": "The learned potential PET-MAD relaxed 72 starts, and then 32 changes to the lowest. Another learned potential relaxed the lowest again. DFT relaxed 5 of the proposed structures.", "reaction": "BH3(g) → BH3*", "its_energy_eV": {"covered": {"rev-vdW-DF2": -3.02, "r²SCAN+rVV10": -3.25, "optB88-vdW": -2.86, "RPBE": -2.43, "range": "0.82 eV, 28% of their mean size (0.39 eV without RPBE)", "signs": "agree"}, "clean": {"rev-vdW-DF2": -2.97, "r²SCAN+rVV10": -3.18, "optB88-vdW": -2.81, "RPBE": -2.44}}, "rise_from_the_clean_face_eV": {"rev-vdW-DF2": -0.05, "r²SCAN+rVV10": -0.07, "optB88-vdW": -0.05, "RPBE": 0.01, "range": "0.08 eV, of values near zero (0.02 eV without RPBE)", "signs": "too near zero to tell"}, "in_rev-vdW-DF2": {"bonded": "B to 3 Mo; H to 1 Mo (×3)", "bonded_on_the_clean_face": "B to 3 Mo; H to 1 Mo (×3)", "bonds_to_the_slab_Å": {"B1–Mo(s)": [2.28, 2.31, 2.31], "H2–Mo(s)": [1.98], "H3–Mo(s)": [2.04], "H4–Mo(s)": [2.05]}, "own_bonds_Å": {"B1–H2": 1.29, "B1–H3": 1.27, "B1–H4": 1.27}, "bader_charge_e": -0.76, "bader_charges_e": {"B1": 0.84, "H2": -0.51, "H3": -0.55, "H4": -0.55}, "work_function_eV": {"the_layer_alone": 3.48, "with_it": 3.46}, "wavenumbers_cm-1": "323 359 461 506 668 689 932 979 1177 1892 2010 2065", "to_the_nearest_spectators_Å": ["H4–H(l) 2.50", "H2–H(l) 2.73", "H4–H(l) 3.07"], "structure_Å": "B1 0.00 0.00 1.50; H2 -1.01 0.72 1.86; H3 1.09 0.52 1.92; H4 -0.17 -1.19 1.91; Mo(s) -1.33 0.99 -0.07; Mo(s) -0.36 -1.65 -0.08; Mo(s) 1.46 0.89 -0.05; H(l) 1.35 -2.61 3.29; H(l) -3.05 1.83 3.29; H(l) -2.38 -2.95 3.12"}, "run_times": ["a search for a fragment's layers with the learned potential PET-MAD (136 atoms): 2,316 s on 16 vCPUs (AMD EPYC).", "anneals by molecular dynamics, and relaxations with a learned potential, and not DFT (91 atoms): 99 s on one shared H100.", "relaxations with a learned potential, and not DFT, 2 runs (91 to 95 atoms): 1 to 2 s each on one shared H100.", "rev-vdW-DF2 relaxation of a slab in our DFT code, 10 runs (91 to 95 atoms): 76 to 227 s each on 16 vCPUs (AMD EPYC, Intel Xeon).", "rev-vdW-DF2 single point on a slab in our DFT code, with a search for lower electronic states, 4 runs (91 to 95 atoms): 29 to 574 s each on 16 vCPUs (AMD EPYC, Intel Xeon).", "a search for a fragment's poses with the learned potential PET-MAD (68 atoms): 85 s on 16 vCPUs (AMD EPYC).", "a search for a fragment's poses among spectators with the learned potential PET-MAD (95 atoms): 233 s on 16 vCPUs (Intel Xeon).", "r²SCAN+rVV10 single point on a slab in our DFT code, with a search for lower electronic states, 2 runs (91 to 95 atoms): 328 to 415 s each on 16 vCPUs (Intel Xeon).", "optB88-vdW single point on a slab in our DFT code, with a search for lower electronic states, 2 runs (91 to 95 atoms): 89 to 137 s each on 16 vCPUs (Intel Xeon).", "RPBE single point on a slab in our DFT code, with a search for lower electronic states, 2 runs (91 to 95 atoms): 36 to 92 s each on 16 vCPUs (AMD EPYC, Intel Xeon).", "rev-vdW-DF2 force constants of an adsorbate by finite differences in our DFT code (95 atoms): 368 s on 16 vCPUs (AMD EPYC)."]}